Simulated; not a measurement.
{"film": "amorphous Ga–Zn oxide (Ga:Zn = 1:5)", "defect": "one H in an oxygen vacancy", "series": "Single H atoms in oxygen vacancies in amorphous Ga–Zn oxide (Ga:Zn = 1:5), from site to site", "method": "Plane-wave PAW DFT in our DFT code, at the one k-point (¼, ¼, ¼) and at the film's own fixed lattice. r²SCAN found the structures, with the middle of a smooth cutoff at 330 eV in the searches and then at 540 eV. HSE06, DD-PBE0 and HISS are single points at those structures, at 510 eV. DD-PBE0 has 1/ε∞ = 0.288 of exact exchange, by the film's calculated ε∞, and HISS is a double range-separated hybrid. An even number of electrons was relaxed without spin, and then tested for a lower magnetic state in r²SCAN, but in the hybrids only at saddles with a narrow gap. \"HSE06, relaxed\" is no single point, but has each structure converged again in HSE06. At each charge DFT relaxed starting structures about the site, and for a full shell that stayed there a learned potential proposed more. The lowest form at the site was taken, which needn't be the lowest in the cell. Where hops were searched, it then settled, step by step, into any lower minimum that it reaches with its electrons kept, either over less than 0.2 eV or, if that minimum is no hop away, by a way no higher than its lowest hop. Values are for the settled form unless they say otherwise. Only forms with the H on metal were searched, and a hydroxyl beside trapped electrons may lie lower. Further electrons count as the defect's if a metal within 4.2 Å of the H has a good share of them, so their trap may be a new bond beside it. Some starts at −1 moved metals or an O by 1 to 3 Å to make room for one, and how fast such a form arises is unknown. The learned potential followed up only the first round of those starts, and only where that gave a new or lower form. A formation energy has the Fermi level at the conduction edge, counts O from ½O₂ and H from ½H₂ at rest, and has Kumagai and Oba's correction for a charge's images. A level (q/q′) is the Fermi level at which those charges tie. Levels are counted from the same method's conduction edge in the perfect cell, with its atoms at rest, so a negative one is in the gap and a positive one in the band. That edge is at Γ, from a 2×2×2 mesh. Electrons that spread over more than a quarter of the atoms are the band's, and give no value. Atoms' shares and charges, lengths and harmonic wavenumbers are r²SCAN's. A free energy adds the ideal gas and three modes for each atom that comes or goes, and no other change in the film's vibrations or edges. To see whether the glass itself had relaxed, each full shell's form was undone, with any missing O put back in the best of up to 25 holes. A form one hop away wasn't, and may include such a gain. It's the end of one of the lowest few hops, and others may end lower. In, Ga and Zn count as bonded to O within 2.65, 2.35 and 2.5 Å, and to H within 2.45, 2.2 and 2.25. A bond to O is broken or made if it passes that by 0.15 Å on both sides. Coordinates are in Å from the O, the vacant site, the H or the middle of two H.", "film's_making": "The film is modelled by 7 cubic, periodic and stoichiometric cells of 150 atoms, with no surface and no hydrogen of their own. A learned potential cooled each from a melt, at 30 K/ps from 1,900 to 700 K, at no pressure. Most compositions were cooled more slowly, but those like this one then tend to crystallise. 1 more of this film's cells was dropped for beginning to crystallise. r²SCAN relaxed the cells to zero pressure, though a cube keeps a shear stress of about 1 GPa, and aged them: it put a vacancy (neutral, and +2) or a proton at each O, or a hydride beside each metal atom, relaxed, undid that and relaxed again, and kept any form that was over 0.04 eV lower with no O–O or metal–metal bond. A wider search can still find lower ones. A sputtered or ALD film isn't made so, and its structure may differ.", "known_errors": "At 34 sites r²SCAN's search was repeated with twice the effort and another seed. Of their 60 forms, 49 kept their energy within 0.05 eV. Seven came out lower, by up to 0.4 eV (about 30% of r²SCAN's gap), and four higher, by up to 0.75. Forms in five compositions were relaxed again in cells eight times as large, in r²SCAN at the lower cutoff and with no new search. Some bare vacancies then gave their electrons to the band, and fell by 0.4 to 1.5 eV (30% of r²SCAN's gap or more), so the small cell can hold forms that a film wouldn't. They were all three neutral ones whose filled level lay within 0.3 eV of the conduction edge, three of 13 from there to 0.7, and seven of nine at +1 within 0.6, but none of 13 deeper forms. With electrons kept at the defect, 39 levels moved by 0.05 eV (root mean square; 4% of that gap), and 81 formation energies by 0.06, but 20 others, in which more than five atoms move over 0.5 Å, by 0.18 (15%). At the same structures, 16 r²SCAN levels differed in VASP by 0.04 eV, and 40 formation energies by 0.07 (root mean squares; 3 and 5% of the gap). From each method's conduction edge, 29 levels lay on average 0.57 eV higher in r²SCAN than in the RPA with G₀W₀'s edge, and 0.40 higher in HSE06 (19 and 14% of G₀W₀'s gap). DD-PBE0's and HISS's differed from the RPA's by 2 and 5% of it (root mean squares), though their gaps are 17% wider. Those tests were made before starts that rearrange the film were added at −1. With about twice the starts, that form's energy then stayed within 0.05 eV at 11 of 16 sites, fell at two, by up to 0.7 eV (about half of r²SCAN's gap), and rose at three, by up to 0.5. In cells eight times as large, 20 forms with two electrons trapped beside one H were relaxed again too. Five of the nine whose filled level lay over r²SCAN's conduction edge or within 0.3 eV of it gave them to the band, but none of 11 deeper ones. With their electrons kept, their levels moved by 0.05 eV (root mean square; 3% of r²SCAN's gap). ", "lab_check": "We found no measured thermodynamic level or formation energy of this defect in an amorphous film, so those and their trends with composition are unchecked. In crystalline ZnO, r²SCAN makes H on an O site a shallow donor, as is observed. Five of hydrogen's harmonic wavenumbers in crystalline ZnO and In₂O₃ were 5.3% from measured ones in r²SCAN (root mean square, with the stretches' anharmonicity taken out), which just misses our bar of 5%. This defect's two were 8% low and 5% high. HSE06's gap of amorphous InGaZnO₄ is 21% under measured ones, and DD-PBE0's and HISS's are 8 to 9% over.", "cell": {"atoms": "Ga12 Zn60 O78", "side_Å": 12.43, "film's_density_g/cm³": 5.27}, "site": "cell 2, site 142 (Zn4), an O that was chosen at random, apart from its cell's others", "that_O_in_the_perfect_film": {"its_metals_(and_how_many_O_each_has)": "Zn at 1.93 Å (4 O), Zn at 1.95 Å (4 O), Zn at 1.95 Å (4 O), Zn at 2.02 Å (4 O)", "Bader_charge_e": -1.28, "electron's_potential_energy_over_the_mean_at_O_eV": -0.35, "atoms_within_3.5_Å_xyz": "O 0.00 0.00 0.00; Zn 0.09 1.47 -1.25; Zn -1.74 0.25 0.84; Zn 1.47 -0.70 1.08; Zn 0.05 -1.66 -1.14; O 1.72 -2.25 -0.27; O -1.49 -2.64 -0.54; O -1.50 -0.33 2.68; O -3.10 -0.28 -0.47; O 1.59 1.26 -2.48; O 0.06 3.21 -0.45; O -1.32 1.29 -2.74; O 1.11 -2.21 2.30"}, "cell's_gap_eV": {"r²SCAN": 1.29, "HSE06": 2.49, "DD-PBE0": 3.56, "HISS": 3.38, "HSE06, relaxed": 2.52}, "calculated_static_permittivity_in_the_correction": 11.1, "charges": [{"charge": "+1", "starting_structures": "25", "hydrogen_is": "H on metal", "hydrogen": [{"nearest_O_Å": 2.914, "its_metals": "Zn at 1.78 Å (3 O), Zn at 1.83 Å (3 O), Zn at 1.93 Å (3 O)", "Bader_charge_e": -0.46}], "from_the_chosen_site_Å": 0.32, "film's_change": {"furthest_move": "Zn by 0.72 Å", "move_over_0.5_Å": "1 Zn", "bonds_made": "1 Zn–O"}, "atoms_within_3.5_Å_xyz": "H 0.00 0.00 0.00; Zn 0.01 1.13 -1.37; Zn -1.71 0.06 0.64; Zn 1.45 -0.98 0.81; O -1.48 -0.58 2.44; O 0.05 2.91 -0.63; Zn 0.26 -2.51 -1.69; O 1.74 -2.48 -0.48; O 1.52 0.97 -2.57; O -3.04 -0.51 -0.64; O -1.38 -2.83 -0.75; O -1.32 1.04 -2.87; O 2.94 -0.09 1.57; O 1.05 -2.43 2.05; O -2.52 1.78 1.35", "H's_wavenumbers_cm⁻¹": [1110, 935, 608], "formation_energy_eV": {"r²SCAN": 3.75, "HSE06": 3.92, "DD-PBE0": 4.42, "HISS": 4.57, "HSE06, relaxed": 3.92}, "of_which_the_images'_correction_in_r²SCAN_eV": 0.15, "a_lower_form_one_hop_away": {"hop": "from H on metal to a hydroxyl", "barrier_in_r²SCAN_eV": 1.6, "formation_energy_eV": {"r²SCAN": 3.26, "HSE06": 3.43, "DD-PBE0": 4.0, "HISS": 4.36, "HSE06, relaxed": 3.44}}, "to_add_for_a_free_energy_eV": {"for its O, against 0.2 bar of O₂": {"100 °C": -0.4}, "for its H, against 0.05 bar of H₂": {"100 °C": 0.28, "250 °C": 0.4}, "note": "Those two gases can't be in equilibrium together. In H₂, water sets a far lower potential for O, which wasn't calculated."}}, {"charge": "0", "starting_structures": "11, of which 3 gave electrons to the conduction band", "hydrogen_is": "H on metal", "hydrogen": [{"nearest_O_Å": 2.566, "its_metals": "Zn at 1.63 Å (3 O), Zn at 1.74 Å (3 O)", "Bader_charge_e": -0.44}], "trapped_electrons": {"of_the_highest_filled_level": "Zn with 3 O has 26% (and gains 0.37 e), Zn with 3 O has 16% (and gains 0.22 e)", "closest_of_those_metals": "Zn–Zn at 2.76 Å, against 3.21 in the perfect film"}, "from_the_chosen_site_Å": 0.41, "film's_change": {"furthest_move": "O by 1.23 Å", "move_over_0.5_Å": "3 O and 4 Zn", "bonds_broken": "5 Zn–O", "bonds_made": "5 Zn–O"}, "trapped_electrons'_Kohn–Sham_level_eV": {"r²SCAN": -0.35, "HSE06": -0.98, "DD-PBE0": -1.93, "HISS": -1.51, "HSE06, relaxed": -0.92}, "formation_energy_eV": {"r²SCAN": 4.59, "HSE06": 4.53, "DD-PBE0": 4.62, "HISS": 4.99, "HSE06, relaxed": 4.52}}, {"charge": "−1", "starting_structures": "107, of which 30 gave electrons to the conduction band, 3 went to another place or bonding and 3 trapped their charge elsewhere in the film", "hydrogen_is": "H on metal", "hydrogen": [{"nearest_O_Å": 2.554, "its_metals": "Zn at 1.67 Å (3 O), Zn at 1.72 Å (3 O)", "Bader_charge_e": -0.43}], "trapped_electrons": {"of_the_highest_filled_level": "Zn with 3 O has 13% (and gains 0.46 e), Zn with 3 O has 12% (and gains 0.39 e), Zn with 3 O has 11% (and gains 0.36 e)", "closest_of_those_metals": "Zn–Zn at 2.48 Å, against 3.03 in the perfect film"}, "from_the_chosen_site_Å": 1.95, "film's_change": {"furthest_move": "O by 0.83 Å", "move_over_0.5_Å": "3 O and 2 Zn", "bonds_broken": "3 Zn–O", "bonds_made": "2 Zn–O"}, "atoms_within_3.5_Å_xyz": "H 0.00 0.00 0.00; Zn 0.60 -1.55 -0.08; Zn 1.45 0.87 0.29; O 2.37 -0.84 0.45; Zn -1.13 0.30 -2.48; O -1.18 2.14 1.26; Zn -2.68 -0.62 -0.78; Zn -2.37 0.66 1.67; O -1.02 2.17 -1.84; O -2.62 -1.27 1.08; O 1.72 1.96 1.83; O 2.12 2.10 -1.12; O 0.08 -3.11 0.97; O 0.57 -2.91 -1.60; Zn -2.28 2.52 -0.31; Zn -1.16 -2.22 -2.38", "H's_wavenumbers_cm⁻¹": [1384, 1224, 439], "trapped_electrons'_Kohn–Sham_level_eV": {"r²SCAN": -0.63, "HSE06": -1.4, "DD-PBE0": -2.36, "HISS": -1.97, "HSE06, relaxed": -1.32}, "formation_energy_eV": {"r²SCAN": 4.25, "HSE06": 3.89, "DD-PBE0": 3.52, "HISS": 3.94, "HSE06, relaxed": 3.86}, "of_which_the_images'_correction_in_r²SCAN_eV": 0.1, "to_add_for_a_free_energy_eV": {"for its O, against 0.2 bar of O₂": {"100 °C": -0.4}, "for its H, against 0.05 bar of H₂": {"100 °C": 0.3}, "note": "Those two gases can't be in equilibrium together. In H₂, water sets a far lower potential for O, which wasn't calculated."}}], "level_(+1/−1)_from_the_conduction_edge_eV": {"r²SCAN": 0.25, "HSE06": -0.02, "DD-PBE0": -0.45, "HISS": -0.32, "HSE06, relaxed": -0.03}, "that_level_with_the_lower_forms_one_hop_away_eV": {"r²SCAN": 0.49, "HSE06": 0.23, "DD-PBE0": -0.24, "HISS": -0.21, "HSE06, relaxed": 0.21}, "stable_charge_at_the_conduction_edge,_before_any_hop": {"r²SCAN": "+1", "HSE06": "−1", "DD-PBE0": "−1", "HISS": "−1", "HSE06, relaxed": "−1"}, "those_methods_agree_on_it": false, "formation_energy_of_this_site's_vacancy_with_no_H,_before_any_settling_elsewhere,_by_charge_eV": {"+2": {"r²SCAN": 5.07, "HSE06": 5.53, "DD-PBE0": 6.53, "HISS": 6.72, "HSE06, relaxed": 5.54}, "0": {"r²SCAN": 3.82, "HSE06": 3.7, "DD-PBE0": 3.81, "HISS": 4.2, "HSE06, relaxed": 3.69}}, "energy_of_filling_it_from_H₂,_for_each_H,_with_electrons_at_the_conduction_edge_eV": {"from charge 0 to +1": {"r²SCAN": -0.07, "HSE06": 0.22, "DD-PBE0": 0.61, "HISS": 0.37, "HSE06, relaxed": 0.24}, "from charge +2 to +1": {"r²SCAN": -1.32, "HSE06": -1.61, "DD-PBE0": -2.11, "HISS": -2.14, "HSE06, relaxed": -1.62}}, "notes": ["At charge 0, in r²SCAN, the highest filled level lies over the conduction edge or within 0.6 eV of it, so in a larger cell the band may take its electrons.", "In HSE06 and relaxed HSE06, the other charge is the stable one after that hop."], "note_on_the_runs": "A run of rough relaxations has up to four, with the time of all and the steps of the longest.", "run_times": ["rough r²SCAN relaxations of a search, in our DFT code, 70 runs (150 atoms): 48 to 1,675 s each on 4 vCPUs (AMD EPYC, AMD EPYC 9755, Intel Xeon).", "relaxations with a learned potential, and not DFT, 2 runs (150 atoms): 4 to 7 s each on one shared H100.", "r²SCAN relaxation and single point, in our DFT code, 6 runs (150 atoms): 280 to 855 s each on 8 vCPUs (AMD EPYC 9755, Intel Xeon).", "single points in HSE06, DD-PBE0, HISS, with the search for lower states, in our DFT code, 5 runs (150 atoms): 35 to 174 s each on one H100.", "HSE06 relaxation and single point, in our DFT code, 5 runs (150 atoms): 19 to 55 s each on one H100.", "r²SCAN force constants by finite differences, in our DFT code, 3 runs (150 atoms): 159 to 309 s each on 8 vCPUs (AMD EPYC, AMD EPYC 9755, Intel Xeon).", "the molecule O₂ in each method, in our DFT code (2 atoms): 270 s on 8 vCPUs (AMD EPYC).", "the molecule H₂ in each method, in our DFT code (2 atoms): 46 s on one H200.", "single points in r²SCAN, HSE06, DD-PBE0, HISS, with the search for lower states, in our DFT code (150 atoms): 101 s on one H100.", "single points in HSE06, with the search for lower states, in our DFT code (150 atoms): 35 s on one H100."]}